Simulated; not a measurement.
{"formula": "MnCoGe", "space_group": "Ima2", "property": "magnetic moments under pressure", "method": {"name": "r²SCAN, from cells of slightly less and more volume with the shape and atoms relaxed, at 0 K", "program": "dft", "known_error": "In our tests of r²SCAN on three strongly magnetic metals, the net moment's fall with pressure was within 12% of the measured one in two of them, but three times too small in YFe₂, and in 29 crystals whose d ln m/d ln V was 1 or more, another meta-GGA found no magnetic order in half, and typically differed by a factor of two in the rest."}, "notes": ["r²SCAN can give V, Cr or Mn moments that are too large, or that the real metal lacks, and may then make it far too soft. In one test, on ten metals in which a third or more of the atoms were of those elements and had at least 1 μB, three bulk moduli were 24 to 43% below the measured ones, and the rest within 18%.", "The remaining notes are on the crystal's structure and ground state.", "r²SCAN can give a metal moments that are too large, or that the real one lacks, and can choose the wrong order.", "r²SCAN's large moments on Mn made several metals' volumes over 5% too large in our tests."], "values": {"log_moment_slope_with_log_volume": 0.61, "hydrostatic_bulk_modulus_GPa": 145}, "structure": {"cell": {"a": 6.786, "b": 10.843, "c": 6.337}, "sites": [["Mn", "4b", 0.25, 0.0077, 0], ["Mn", "4b", 0.25, 0.2162, 0.372], ["Mn", "4b", 0.25, 0.6903, 0.8963], ["Co", "4a", 0, 0, 0.3398], ["Co", "8c", 0.0357, 0.6268, 0.2228], ["Ge", "4b", 0.25, 0.0265, 0.6015], ["Ge", "8c", 0.0086, 0.6686, 0.5903]], "relaxed_in": "r²SCAN", "starting_structure": "a calculated one from the Open Quantum Materials Database"}, "ground_state": {"method": "r²SCAN", "program": "dft", "energy_above_hull_meV_per_atom": 0, "magnetic_order": "ferromagnetic"}, "notes_on_the_results": {"notes": ["With 2% less and more volume (steps of 0.02 in ln V), and the shape and atoms relaxed, in the same magnetic order, the pressure changes by +3.05 and −2.76 GPa, which is a bulk modulus of 145 GPa. Each 1% of volume changes a by 0.34%, b by 0.34% and c by 0.32%.", "The integral of the spin density's size, which is 1.70 μB per atom, changes by −1.21% when squeezed and by +1.24% when stretched, so d ln m/d ln V is 0.61. The net moment changes by −0.040 and +0.041 μB per formula unit."]}, "run_times": {"this_property": ["r²SCAN relaxation in a fixed cell, 6 runs (18 atoms, 432 k-points, spin-polarised): from 79 s (3 steps) to 4.8 min (5 steps) on 16 vCPUs (Intel Xeon), summing to 18 min."]}}